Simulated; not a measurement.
{"formula": "Na2Y2HfSe6", "space_group": "C2/m", "property": "band gap", "method": {"name": "HSE06, without phonons or spin–orbit coupling, but for the values that name the coupling", "program": "dft", "known_error": "In our tests on 150 semiconductors to which it gave 1 to 4 eV, HSE06 missed the measured gap by 0.3 eV on average, and was up to about 1 eV too narrow in ionic ones."}, "notes": ["HSE06's band edges were sought on its k-mesh, at points where the ground state's bands lie at or near their edges, and where its own levels pointed to a narrower gap. So a place that symmetry doesn't fix is usually taken from those bands, and is only rough.", "The change that spin–orbit coupling makes to the gap is from HSE06 made self-consistent with it.", "In our tests on 16 gaps under 4 eV, HSE06 with the coupling was 0.2 eV narrower than measured on average, and it can be 1 eV narrower in an ionic crystal.", "Coordinates of k are in the reciprocal axes of the conventional cell."], "values": {"band_gap_eV": 2.27, "gap_type": "indirect", "valence_top_at": "Γ", "conduction_bottom_at": "zone-boundary point k = (0, 1, 0)", "least_direct_gap_eV": 2.8, "least_direct_gap_at": "near k = (0, 0.86, 0)", "band_gap_with_spin_orbit_eV": 2.11, "least_direct_gap_with_spin_orbit_eV": 2.76}, "structure": {"cell": {"a": 6.98, "b": 11.976, "c": 7.27, "beta": 108.93}, "sites": [["Na", "4g", 0, 0.1711, 0], ["Y", "4h", 0, 0.3335, 0.5], ["Hf", "2c", 0, 0, 0.5], ["Se", "4i", 0.2376, 0, 0.2737], ["Se", "8j", 0.236, 0.1579, 0.7282]], "relaxed_in": "r²SCAN+rVV10", "starting_structure": "a calculated one from the Alexandria database"}, "ground_state": {"method": "r²SCAN+rVV10", "program": "dft", "energy_above_hull_meV_per_atom": 25, "band_gap_eV": 1.82, "band_gap_with_spin_orbit_eV": 1.68, "magnetic_order": "none"}, "run_times": {"this_property": ["HSE06 single point with band energies, 2 runs (11 atoms): 16 s (18 k-points, bands at 2 k-points) and 43 s (36 k-points, bands at 5 k-points) on 16 vCPUs (Intel Xeon).", "HSE06+SOC single point with band energies (11 atoms, 18 k-points, bands at 2 k-points): 1.9 min on 32 vCPUs (Intel Xeon).", "Together these used 78 vCPU-minutes."]}}